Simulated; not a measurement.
{"formula": "Ti6Zn5In", "space_group": "Immm", "property": "magnetic ordering temperature, exchange couplings and magnons", "method": {"name": "r²SCAN linear response, with a classical Monte Carlo", "program": "The DFT code and UppASD 6.0.2"}, "notes": ["The spins are turned slightly, with all the electrons free to relax, and the energy is mapped on E = −Σ J e·e over pairs of unit vectors, so a positive J favours parallel spins.", "The model leaves out anisotropy, which can hold a collinear order against a small gain.", "The Curie–Weiss temperature is much rougher than an ordering temperature, and can have the wrong sign where couplings compete.", "A coupling's neighbours are the number of such pairs that an atom of its first site has, on average.", "An element's sites are numbered as they come in the structure.", "The remaining notes are on the crystal's structure and ground state.", "r²SCAN can give a metal moments that are too large, or that the real one lacks, and can choose the wrong order."], "caution": "Some of these results are doubtful; see the notes after them.", "values": {"curie_temperature_K": null, "mean_field_temperature_K": null, "curie_weiss_temperature_K": 287, "model_keeps_the_order": false, "magnon_bandwidth_meV": null, "mean_spins_with_what_they_induce_μB": {"Ti1": 1.03, "Ti2": 0.94}, "chief_couplings": [{"pair": "Ti2–Ti2", "distance_Å": 2.79, "neighbours": 2, "J_meV": 26.5}, {"pair": "Ti2–Ti2", "distance_Å": 3.89, "neighbours": 1, "J_meV": 5.3}, {"pair": "Ti2–Ti2", "distance_Å": 3.99, "neighbours": 2, "J_meV": -6.6}, {"pair": "Ti2–Ti2", "distance_Å": 4.03, "neighbours": 1, "J_meV": -5.8}, {"pair": "Ti1–Ti2", "distance_Å": 2.84, "neighbours": 4, "J_meV": 25.4}, {"pair": "Ti1–Ti2", "distance_Å": 3.97, "neighbours": 2, "J_meV": -6.7}, {"pair": "Ti1–Ti2", "distance_Å": 4.76, "neighbours": 4, "J_meV": -2.2}, {"pair": "Ti1–Ti1", "distance_Å": 3.75, "neighbours": 1, "J_meV": 10.3}, {"pair": "Ti1–Ti1", "distance_Å": 3.99, "neighbours": 2, "J_meV": -7.4}]}, "structure": {"cell": {"a": 3.985, "b": 8.061, "c": 11.973}, "sites": [["Ti", "4g", 0, 0.2327, 0], ["Ti", "8l", 0, 0.2589, 0.3315], ["Zn", "2b", 0, 0.5, 0.5], ["Zn", "4i", 0, 0, 0.1724], ["Zn", "4j", 0.5, 0, 0.3322], ["In", "2c", 0.5, 0.5, 0]], "relaxed_in": "r²SCAN", "starting_structure": "a calculated one from the Alexandria database"}, "ground_state": {"method": "r²SCAN", "program": "dft", "energy_above_hull_meV_per_atom": 9, "magnetic_order": "ferromagnetic", "kind_of_order_is_decided_in_this_method": false}, "notes_on_the_results": {"notes": ["In this calculation it is a metal.", "All of one atom's couplings add up to: Ti1 +76.1, Ti2 +73.3 meV. The model fades them out between 12 and 24 Å, and each sum is of the faded ones, though the chief couplings are given whole.", "Cooled in UppASD, the model ends in a spiral with a period of about 19 Å, 3.3 meV per spin below this order. That gain is 8.2% of the cooled state's energy. In that state the Ti1–Ti2 pairs at 4.76 Å that are parallel in this order have a mean cosine of +0.49, and the Ti2–Ti2 pairs at 4.90 Å that are parallel in this order have a mean cosine of +0.24.", "In a classical Monte Carlo (UppASD) the cooled state orders at 152 K, against 312 K in mean field. Since that state isn't the collinear order that was calculated, neither of its temperatures is given as a value. Couplings from small turns may not hold so far from the calculated order, so they suggest only that turning some spins would lower it. Moments this small change their size as they turn, which the model leaves out, so the temperatures may be wrong by a factor of two or more.", "The response is on a k-mesh of 648 points, with a smearing of 0.1 eV.", "A metal's distant couplings converge slowly. In our test on 142 metals of up to 16 atoms, by the force theorem, a k-mesh 1.5 times as fine, with the couplings faded out by 36 Å, changed the mean-field temperature by a median 1%. It changed those stiffnesses and magnon speeds that we would give as values by a median 3%, and one in ten by over 14%, and it reversed the order's stability against small turns in 9 of the metals.", "The remaining notes are on the crystal's structure and ground state.", "The magnetic order is undecided, since the lowest states are too close to rank with confidence."]}, "run_times": {"this_property": ["r²SCAN single point (12 atoms, 96 k-points, spin-polarised, light settings): 16 s on 4 vCPUs (AMD EPYC).", "r²SCAN single point with exchange couplings (12 atoms, 648 k-points, spin-polarised): 23 min on 16 vCPUs (Intel Xeon).", "UppASD, classical Heisenberg Monte Carlo temperature scan with the model's ground state (6 spins and 5,386 couplings per cell, supercells of some thousands of spins): 21 min on 4 vCPUs (AMD EPYC).", "Together these used 7.5 vCPU-hours."]}}